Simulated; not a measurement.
{"material": "Na(110) on Ti-ended Ti₂SnC(0001) (211 MAX structure)", "family": "metal films on conducting carbides and nitrides", "design": {"metal": "Na(110)", "substrate": "Ti2SnC(0001):Ti"}, "interface": "Na(110) on Ti-ended Ti₂SnC(0001) (211 MAX structure)", "metal_structure": "bcc", "model": "A clean film on a clean face, at 0 K. It is strained to a common cell with at least six of its atoms to a layer, and never to a smaller one or a multiple of that, even where the two lattices match, so it usually meets the face at many different sites. The work of adhesion is the work to part them, or twice the metal's surface energy if that is less. The contact angle follows from it by the Young–Dupré equation.", "method": "r²SCAN+rVV10 with PAW at 450 eV, in the DFT code. The learned potential PET-MAD searched for the face's reconstruction and the film's placing, and DFT relaxed the lowest that it found, with the ceramic's lower half held and the film's outer layers rigid. There is no dipole correction. Each material's crystal and surface energy, and an insulator's band edges, were calculated once beforehand, and aren't among this design's timed runs.", "check_against_measurements": {"summary": "The work of adhesion was compared with published wetting, mostly read at second hand (Samsonov 1980, Xiao 1996, Nicholas 1998, Frage 2002, and others). Nearly all is of liquid drops, whose works were divided by 0.78, the median ratio of the liquids' measured tensions to the calculated surface energies. Only six pairs on these crystals were scored, too few for a verdict. Changes between Ag, Cu, Co and Ni on TiN were 0.89 J/m² off, against 1.68 for predicting none. The one change of substrate was 2.7 J/m² off, against a single doubtful angle for Co on ZrN, so the least change is supported only for a change of metal. On TiN and TiC, Ag, Cu, Co and Sn came out 0.5 to 1.2 J/m² too high. Pairs that reacted in the laboratory or were disputed were left out, though some are allowed here, such as Co on TiC. The angle was not scored, and the height is unchecked. Those six are all on the rock salt structure. Two that were found later, Cu on Mo₂C and Ag on Ti₂SnC, were missed by 0.1 and 0.2 J/m². The second was calculated to wet fully, so its value is just twice silver's surface energy. The other structures are unchecked, as are films of Sb, Bi and compounds.", "properties": {"work of adhesion": {"bar": "missed, with an error in a change of 1.30 J/m² where at most 0.45 was allowed, on 4 independent changes where 8 were needed", "least_change_taken_as_resolved": "1.5 J/m²"}}}, "warnings": ["This face's ending names its highest atoms, or an ionic crystal's highest cation, which needn't make up its whole outer plane."], "work_of_adhesion_J_per_m2": 0.53, "work_to_part_J_per_m2": 1.38, "work_to_part_before_sides_relax_J_per_m2": 1.4, "work_to_part_by_PET_MAD_J_per_m2": 1.18, "given_back_as_sides_relax_J_per_m2": {"film": 0.02, "ceramic": 0.0}, "contact_angle_degrees": 0, "metal_surface_energy_J_per_m2": 0.26, "ceramic_surface_energy_mean_of_both_faces_J_per_m2": 2.21, "first_layer_above_highest_ceramic_atom_angstrom": 2.9, "first_layer_to_nearest_ceramic_atom": {"Na–Ti": {"least_angstrom": 3.11, "mean_angstrom": 3.21, "film_atoms": 6, "film_atoms_near_the_least": 6, "near_means_within_angstrom": 0.35}, "Na–C": {"least_angstrom": 3.96, "mean_angstrom": 4.12, "film_atoms": 6, "film_atoms_near_the_least": 5, "near_means_within_angstrom": 0.35}, "Na–Sn": {"least_angstrom": 7.53, "mean_angstrom": 7.56, "film_atoms": 6, "film_atoms_near_the_least": 6, "near_means_within_angstrom": 0.35}}, "in_the_top_angstrom_of_a_cell_of_the_bare_face": "1 Ti", "area_angstrom2": 77.6, "film_principal_strains": [0.0465, -0.0131], "angle_as_laid_between_film_shortest_in_plane_bond_and_face_shortest_repeat_degrees": 13.9, "k_mesh": [3, 3, 1], "crystals": ["Ti₂SnC is indexed in P63/mmc, with a = 3.156 Å, c = 13.692 Å, as DFT relaxed it. It started from the Materials Project's entry mp-3871, which PET-MAD relaxed first."], "structure_relaxed_by_PET_MAD": {"cell_angstrom": [[6.312, 5.467, 0.0], [-4.734, 8.2, 0.0], [0.0, 0.0, 34.59]], "elements": ["Ti", "Ti", "Ti", "Ti", "Ti", "Ti", "Ti", "Ti", "Ti", "C", "C", "C", "C", "C", "C", "C", "C", "C", "Ti", "Ti", "Ti", "Ti", "Ti", "Ti", "Ti", "Ti", "Ti", "Sn", "Sn", "Sn", "Sn", "Sn", "Sn", "Sn", "Sn", "Sn", "Ti", "Ti", "Ti", "Ti", "Ti", "Ti", "Ti", "Ti", "Ti", "C", "C", "C", "C", "C", "C", "C", "C", "C", "Ti", "Ti", "Ti", "Ti", "Ti", "Ti", "Ti", "Ti", "Ti", "Sn", "Sn", "Sn", "Sn", "Sn", "Sn", "Sn", "Sn", "Sn", "Na", "Na", "Na", "Na", "Na", "Na", "Na", "Na", "Na", "Na", "Na", "Na", "Na", "Na", "Na", "Na", "Na", "Na", "Na", "Na", "Na", "Na", "Na", "Na"], "positions_angstrom": [[3.162, 9.111, 17.125], [-1.567, 6.405, 17.106], [-0.01, 9.129, 17.117], [4.72, 6.357, 17.104], [-0.016, 3.643, 17.122], [1.579, 6.391, 17.106], [1.603, 11.834, 17.101], [-3.184, 9.108, 17.095], [3.15, 3.631, 17.116], [-3.142, 5.464, 15.989], [-1.578, 8.212, 15.987], [0.003, 10.935, 15.994], [-1.583, 2.731, 15.997], [0.004, 5.47, 16.004], [1.579, 8.21, 15.998], [-4.743, 8.193, 15.986], [1.569, 2.736, 16.001], [3.149, 5.458, 15.999], [-1.573, 4.558, 14.898], [0.005, 7.298, 14.894], [1.582, 10.022, 14.896], [-0.009, 1.828, 14.894], [1.573, 4.555, 14.896], [3.154, 7.293, 14.897], [-3.152, 7.289, 14.888], [-1.583, 10.028, 14.893], [4.729, 4.549, 14.891], [3.158, 9.106, 12.554], [-1.574, 6.373, 12.554], [0.001, 9.108, 12.554], [4.734, 6.372, 12.554], [0.0, 3.64, 12.552], [1.58, 6.374, 12.555], [1.58, 11.838, 12.552], [-3.156, 9.107, 12.553], [3.155, 3.64, 12.552], [-1.578, 4.556, 10.214], [0.0, 7.289, 10.214], [1.578, 10.022, 10.214], [0.0, 1.822, 10.214], [1.578, 4.556, 10.214], [3.156, 7.289, 10.214], [-3.156, 7.289, 10.214], [-1.578, 10.022, 10.214], [4.734, 4.556, 10.214], [3.156, 10.933, 9.098], [-1.578, 8.2, 9.098], [-0.0, 10.933, 9.098], [4.734, 8.2, 9.098], [-0.0, 5.467, 9.098], [1.578, 8.2, 9.098], [6.312, 5.467, 9.098], [1.578, 2.733, 9.098], [3.156, 5.467, 9.098], [3.156, 9.111, 7.999], [-1.578, 6.378, 7.999], [0.0, 9.111, 7.999], [4.734, 6.378, 7.999], [0.0, 3.644, 7.999], [1.578, 6.378, 7.999], [1.578, 11.844, 7.999], [-3.156, 9.111, 7.999], [3.156, 3.644, 7.999], [-1.573, 4.552, 5.5], [0.005, 7.286, 5.5], [1.583, 10.019, 5.5], [0.005, 1.819, 5.5], [1.583, 4.552, 5.5], [3.161, 7.286, 5.5], [-3.151, 7.286, 5.5], [-1.573, 10.019, 5.5], [4.739, 4.552, 5.5], [0.324, 12.162, 19.948], [0.343, 15.77, 20.0], [-0.783, 19.181, 20.006], [4.159, 14.665, 20.007], [3.078, 18.34, 19.921], [-3.393, 16.449, 19.992], [-0.929, 10.612, 23.181], [-1.49, 14.267, 23.072], [-2.02, 17.888, 23.198], [2.196, 13.355, 23.06], [1.689, 16.997, 23.19], [1.118, 20.612, 23.082], [0.588, 12.002, 26.114], [0.062, 15.647, 26.114], [-0.464, 19.291, 26.114], [3.744, 14.736, 26.114], [3.218, 18.38, 26.114], [-3.62, 16.558, 26.114], [-0.99, 10.636, 29.09], [-1.516, 14.28, 29.09], [-2.042, 17.925, 29.09], [2.166, 13.369, 29.09], [1.64, 17.014, 29.09], [1.114, 20.658, 29.09]]}, "structure_relaxed_by_DFT": {"cell_angstrom": [[6.312, 5.467, 0.0], [-4.734, 8.2, 0.0], [0.0, 0.0, 34.59]], "elements": ["Ti", "Ti", "Ti", "Ti", "Ti", "Ti", "Ti", "Ti", "Ti", "C", "C", "C", "C", "C", "C", "C", "C", "C", "Ti", "Ti", "Ti", "Ti", "Ti", "Ti", "Ti", "Ti", "Ti", "Sn", "Sn", "Sn", "Sn", "Sn", "Sn", "Sn", "Sn", "Sn", "Ti", "Ti", "Ti", "Ti", "Ti", "Ti", "Ti", "Ti", "Ti", "C", "C", "C", "C", "C", "C", "C", "C", "C", "Ti", "Ti", "Ti", "Ti", "Ti", "Ti", "Ti", "Ti", "Ti", "Sn", "Sn", "Sn", "Sn", "Sn", "Sn", "Sn", "Sn", "Sn", "Na", "Na", "Na", "Na", "Na", "Na", "Na", "Na", "Na", "Na", "Na", "Na", "Na", "Na", "Na", "Na", "Na", "Na", "Na", "Na", "Na", "Na", "Na", "Na"], "positions_angstrom": [[3.166, 9.113, 17.066], [-1.562, 6.392, 17.044], [-0.01, 9.123, 17.055], [4.728, 6.352, 17.044], [-0.003, 3.644, 17.063], [1.582, 6.373, 17.051], [1.592, 11.84, 17.045], [-3.176, 9.109, 17.038], [3.148, 3.635, 17.061], [-3.147, 5.466, 15.984], [-1.58, 8.205, 15.978], [-0.0, 10.934, 15.984], [-1.579, 2.727, 15.989], [0.003, 5.466, 15.982], [1.579, 8.202, 15.993], [-4.738, 8.192, 15.972], [1.571, 2.732, 15.98], [3.151, 5.459, 15.98], [-1.577, 4.552, 14.855], [0.004, 7.294, 14.852], [1.581, 10.018, 14.856], [-0.008, 1.822, 14.849], [1.574, 4.552, 14.852], [3.153, 7.29, 14.855], [-3.154, 7.286, 14.845], [-1.581, 10.023, 14.85], [4.729, 4.547, 14.848], [3.158, 9.11, 12.528], [-1.575, 6.377, 12.527], [0.002, 9.111, 12.527], [4.734, 6.376, 12.527], [0.001, 3.644, 12.526], [1.58, 6.378, 12.528], [1.58, 11.842, 12.526], [-3.155, 9.11, 12.526], [3.156, 3.644, 12.526], [-1.578, 4.556, 10.214], [0.0, 7.289, 10.214], [1.578, 10.022, 10.214], [0.0, 1.822, 10.214], [1.578, 4.556, 10.214], [3.156, 7.289, 10.214], [-3.156, 7.289, 10.214], [-1.578, 10.022, 10.214], [4.734, 4.556, 10.214], [3.156, 10.933, 9.098], [-1.578, 8.2, 9.098], [-0.0, 10.933, 9.098], [4.734, 8.2, 9.098], [-0.0, 5.467, 9.098], [1.578, 8.2, 9.098], [6.312, 5.467, 9.098], [1.578, 2.733, 9.098], [3.156, 5.467, 9.098], [3.156, 9.111, 7.999], [-1.578, 6.378, 7.999], [0.0, 9.111, 7.999], [4.734, 6.378, 7.999], [0.0, 3.644, 7.999], [1.578, 6.378, 7.999], [1.578, 11.844, 7.999], [-3.156, 9.111, 7.999], [3.156, 3.644, 7.999], [-1.573, 4.552, 5.5], [0.005, 7.286, 5.5], [1.583, 10.019, 5.5], [0.005, 1.819, 5.5], [1.583, 4.552, 5.5], [3.161, 7.286, 5.5], [-3.151, 7.286, 5.5], [-1.573, 10.019, 5.5], [4.739, 4.552, 5.5], [0.359, 12.095, 19.964], [0.319, 15.761, 19.965], [-0.75, 19.223, 19.976], [4.1, 14.7, 19.996], [3.079, 18.35, 19.95], [-3.38, 16.5, 19.943], [-0.938, 10.617, 23.149], [-1.475, 14.262, 23.037], [-2.011, 17.882, 23.155], [2.205, 13.347, 23.042], [1.693, 16.99, 23.151], [1.141, 20.616, 23.03], [0.593, 12.006, 26.118], [0.066, 15.65, 26.118], [-0.46, 19.295, 26.118], [3.749, 14.739, 26.118], [3.223, 18.384, 26.118], [-3.616, 16.561, 26.118], [-0.986, 10.639, 29.094], [-1.512, 14.284, 29.094], [-2.038, 17.928, 29.094], [2.171, 13.372, 29.094], [1.645, 17.017, 29.094], [1.119, 20.661, 29.094]]}, "work_of_adhesion_is_capped": "The calculated work to part is larger than the metal's own work of cohesion, so the work of adhesion is the latter. The work to part is the interface's, and a margin of under about 0.1 J/m² doesn't settle which would break first.", "run_times": ["search of a film's placings with PET-MAD (96 atoms): 37 s on 16 vCPUs (Intel Xeon).", "r²SCAN+rVV10 relaxation of a slab, 5 runs (24 to 96 atoms): 18 to 296 s each on 16 vCPUs (AMD EPYC)."]}